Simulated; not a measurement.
{"formula": "La2YMgFe", "space_group": "P4/mmm", "property": "relaxed structure and formation energy", "method": {"name": "r²SCAN", "program": "dft", "known_error": "On magnetic metals in our tests, it missed measured formation enthalpies by 0.08 eV per atom and volumes by 2% on average. Its competing phases and elements may have used any of our builds. Put on one zero, their energies agreed within 0.13 meV per atom in nine of ten, but about one magnetic run in fifty ended in another state."}, "notes": ["A learned potential took the relaxation's first steps, and DFT finished it. No distortion of lower symmetry was looked for, except any that an order of spins or orbitals brings, so the crystal may be unstable against one.", "The hull is built from a list of measured and predicted phases of these elements, in the same method. Most of those were relaxed by a learned potential and then loosely by DFT, which in a few left the potential's cell as it was.", "In our tests the cohesive energies of 22 transition metals missed by 0.4 eV per atom on average, and a compound carries its elements' errors in proportion.", "The states at the Fermi level are averaged over about 0.1 eV.", "Our list of phases has no other structure of this formula, so none was compared.", "r²SCAN puts the magnetic metals Cr, Fe and Co too low in energy beside many of their compounds, so one that has been made can seem unstable, most of all where that element is among its competing phases. In our tests, the formation energies of CoSb, Co₂P, Zr₂Co, HfCo₂, FeGe, FeSi and Cr₃Si lay about 0.1 to 0.2 eV per atom above measured ones, but those of Pt's alloys with Cr or Fe (CrPt₃, FePt, FePt₃ and Fe₃Pt) lay about as far below."], "caution": "Some of these results are doubtful; see the notes after them.", "structure": {"cell": {"a": 5.171, "c": 5.542}, "sites": [["La", "2e", 0, 0.5, 0.5], ["Y", "1a", 0, 0, 0], ["Mg", "1c", 0.5, 0.5, 0], ["Fe", "1b", 0, 0, 0.5]], "relaxed_in": "r²SCAN", "before_relaxation": {"source": "a calculated one from the Alexandria database", "space_group": "P4/mmm", "cell": {"a": 5.224, "c": 5.472}, "sites": [["La", "2e", 0, 0.5, 0.5], ["Y", "1a", 0, 0, 0], ["Mg", "1c", 0.5, 0.5, 0], ["Fe", "1b", 0, 0, 0.5]]}}, "values": {"formation_energy_eV_per_atom": 0.136, "energy_above_hull_meV_per_atom": 195, "cohesive_energy_eV_per_atom": 3.54, "band_gap_eV": 0.0, "states_at_fermi_level_per_eV_per_atom": 1.1, "unenhanced_sommerfeld_coefficient_mJ_per_K2_per_mol_of_atoms": 2.6, "density_g_per_cm3": 5.01, "volume_Å3_per_atom": 29.63, "magnetic_order": "antiferromagnetic", "kind_of_order_is_decided_in_this_method": false, "net_moment_μB_per_formula_unit": 0.0, "dimensions_of_bonding": 3, "is_polar": false, "nearest_neighbours_Å": {"La–Fe": 2.59, "Y–Fe": 2.77, "Y–Mg": 3.66}, "neighbours": {"La": "2 Fe at 2.59 Å (180° apart), 4 La at 3.66 Å, 4 Y at 3.79 Å and 4 Mg at 3.79 Å", "Y": "2 Fe at 2.77 Å (180° apart), 4 Mg at 3.66 Å and 8 La at 3.79 Å", "Mg": "4 Y at 3.66 Å and 8 La at 3.79 Å [cuboctahedron]", "Fe": "4 La at 2.59 Å and 2 Y at 2.77 Å"}, "lowest_mixture_of_other_formulas": [{"formula": "La4Mg", "space_group": "I4/mmm", "share_of_atoms": 0.333, "formation_energy_eV_per_atom": -0.065, "structure_is_from": "the Materials Project"}, {"formula": "LaMg", "space_group": "Pm-3m", "share_of_atoms": 0.267, "formation_energy_eV_per_atom": -0.125, "structure_is_from": "the Materials Project"}, {"formula": "Y6Fe23", "space_group": "Fm-3m", "share_of_atoms": 0.252, "formation_energy_eV_per_atom": -0.017, "structure_is_from": "the Materials Project"}, {"formula": "Y", "share_of_atoms": 0.148}], "energy_above_that_mixture_meV_per_atom": 195}, "notes_on_the_results": {"notes": ["The formation energy is relative to double hcp La, hcp Y (ferromagnetic in r²SCAN, unlike the real metal; the moments lower that metal by about 40 meV per Y atom), hcp Mg and ferromagnetic bcc Fe.", "The magnetic order is undecided, since the lowest states are too close to rank with confidence. DFT often gives a metal weak moments that the real one lacks, so this one's may not be real."]}, "run_times": {"relaxation_and_ground_state": ["The learned potential PET-OMat, first guess at the structure, which DFT may not use (5 atoms): 9 s on 4 vCPUs (AMD EPYC).", "r²SCAN single point, 22 runs: from 5 s (5 atoms, 200 k-points, light settings) to 76 s (10 atoms, 128 k-points, spin-polarised, light settings) on 4 vCPUs, summing to 10 min.", "r²SCAN single point, 2 runs (10 atoms, 294 k-points, spin-polarised): 26 to 38 s each on 16 vCPUs (Intel Xeon).", "r²SCAN relaxation, 2 runs (5 atoms, 250 k-points): 12 s (5 steps) and 20 s (spin-polarised, 4 steps) on 4 vCPUs (AMD EPYC).", "r²SCAN relaxation, 4 runs (spin-polarised, 8 steps): from 12 s (5 atoms, 250 k-points) to 38 s (10 atoms, 175 k-points) on 16 vCPUs, summing to 92 s.", "r²SCAN relaxation, 2 runs (10 atoms, 5×5×5 k-mesh, spin-polarised, 9 steps): 78 s to 2.9 min each on 16 vCPUs.", "r²SCAN single point with band energies (10 atoms, 294 k-points, bands at 91 k-points, spin-polarised): 22 s on 16 vCPUs (AMD EPYC).", "Together these used 2.6 vCPU-hours."]}}